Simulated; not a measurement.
{"property": "local vibrational modes of a defect", "host": "bulk hexagonal BN", "formula": "BN", "defect": "N on a site of B paired with a vacancy of B", "symbol": "N_B–v_B", "charge": "0", "space_group_of_the_host": "P6_3/mmc", "series": ["Local modes of N on a site of B paired with another defect, in bulk hexagonal BN", "Local modes of N_B–v_B in bulk hexagonal BN, by charge", "Local modes of N_B–v_B(0) across hosts"], "method": "Every value is calculated by DFT, and not measured, in the plane-wave PAW program VASP 6.6.1, and is in the meta-GGA r²SCAN unless it's under another method's name. The cell has 96 sites, on the measured lattice (Wyckoff, Crystal Structures, volume 1, 1963), with one mean-value k-point, a cutoff of 500 eV and the PAW files B_GW and N_GW_new. Each run began with a rough one in PBEsol. The form and spin that it starts from were the lowest at this charge in HSE06, in a search of many sites, shapes and spins in our DFT code, on an earlier build, in which this charge is stable for some Fermi levels. That leaves out states whose carrier spreads into the host's bands. Such a search misses a lower form in about 4% of cases. r²SCAN relaxed that start, and moved the light atom (N#1) by ±0.02 Å along three axes. The other force constants began as the perfect supercell's in r²SCAN, with guessed springs for new bonds. Those that a local mode needs were then calculated, by further moves along it, until at least 95% of it lay along calculated moves. That analysis is by our own code. To compare methods, the screened hybrid HSE06 and the GGAs PBEsol and RPBE were each set to relax the defect in that cell, and to move it there along the highest of those modes, up to three (only the highest of a degenerate set), allowing for a small change in their shape. All keep that one lattice. Each method's own would change its values. There is no dispersion term, spin–orbit coupling, temperature or zero-point expansion of the lattice.", "lab_check": "For modes of heavier atoms, r²SCAN passed a check against 45 measured lines in semiconductors, with none in an oxide. It found no mode for one. Its harmonic values of the rest were 2.0% off on average and 9% at worst, and its changes between defects in one host were 8% off, with the right sign in 269 of the 270 that were over 3%. HSE06 was about 2% off, and PBEsol and RPBE 3 to 4% too low. Over both H and heavier atoms, 45 isotope shifts were 4.6% off. Most of the measured lines were read in abstracts, reviews and tables, and no mode in a gap of the host's bands was among them.", "known_error": "In 95 defects in oxides, nitrides and other crystals with wide gaps, a cell of about twice this size changed local modes by 0.5% on average and 2.6% at most, but for one that relaxed otherwise. A 2×2×2 k-mesh changed those of about 120 defects by 0.2% on average and 3% at most. Harder PAW files at 950 eV changed 115 defects' modes by 0.5% on average and 7% at most. Moving every atom changed three defects' by at most 0.2%. A mode near a band's edge can count as local in one cell and not in another, and one can be missed if it's weakly localised, above all in a gap, or if it lies mostly on a displaced neighbour. Under 1,000 cm⁻¹ HSE06's values, which come from its forces, are now and then rough. ", "definitions": "A local mode here lies outside the perfect crystal's phonon bands (over 1% above their top, or in a gap and 2.5% clear of them), and has at least 30% of its kinetic energy on the light atoms and their neighbours. The defect's other atoms may have modes of their own, which are given apart, and only where they were calculated and lie over 2% above the bands. The point group is that of the atoms within about 3 Å of the defect, to 0.05 Å. Modes that it makes degenerate are given as one, at their mean, since the cell's shape and its k-points can split them, and can lower the point group too. Wavenumbers are harmonic unless they're called anharmonic, and are for each element's commonest isotope. Whether a mode shows in infrared absorption or Raman scattering isn't calculated. A light atom's force constants and own wavenumbers are with every other atom held, along its three principal axes, and aren't lines of a spectrum. Its quartiles are those of the wavenumbers among which its kinetic energy along that axis is shared once all atoms move. Inside the host's bands these are rough, since they rest mostly on the perfect crystal's force constants, and are no sharp lines. A small v is a vacancy.", "structure_in_r²SCAN": {"shape": "One N lies on a 3-fold site of B, with 3 N at 1.24 to 1.40 Å. A 3-fold site of B is empty, 2.53 Å from the N.", "point_group": "Cs", "atoms_Å": {"N#1": "0.000 0.000 0.000", "N#2": "-0.004 1.236 -0.001", "N#3": "1.177 -0.756 0.001", "N#4": "-1.216 -0.700 0.000", "N#5": "-2.609 1.463 0.001", "N#6": "-1.363 3.648 0.001"}, "largest_force_left_eV/Å": 0.005}, "electrons_in_r²SCAN": {"net_spin_μB": 1, "moments_in_the_atoms'_spheres_μB": {"N#5": 0.34, "N#6": 0.43}, "least_gap_within_one_spin_at_the_k_point_eV": 1.42, "energies_of_other_net_spins_above_it_unrelaxed_eV": {"3 μB": 1.47}}, "top_of_the_host's_phonon_bands_in_r²SCAN": "1541 cm⁻¹, from the force constants of a perfect cell of 168 sites. Those lack the long-range field of the longest longitudinal optical waves, which may lie higher, or in a gap. Without that field a gap among the optical bands can also close, and a mode in it then isn't listed.", "local_modes": [{"r²SCAN_wavenumber_cm⁻¹": 1578, "degeneracy": 1, "lies": "2% above the host's phonon bands, but so near them that the longest longitudinal optical waves, which the cell lacks, may reach it", "motion": "It mainly stretches N#2–N#1.", "shares_of_its_kinetic_energy": {"N#1": 0.41, "N#2": 0.3, "N#3": 0.04}, "moves_for_a_longest_of_1": {"N#1": "-0.13 -0.99 0.00", "N#2": "0.18 0.84 0.00", "N#3": "0.18 0.24 0.00", "N#4": "-0.09 0.11 0.00", "N#5": "-0.08 0.19 0.00", "N#6": "0.09 -0.02 0.00"}, "changes_of_bonds_with_those_moves": {"N#1–N#2": 1.83, "N#1–N#3": -0.4, "N#1–N#4": -0.59}, "direction_of_N#1's_move": "90° from the c axis", "isotopes_in_r²SCAN": [{"change": "¹⁵N in place of ¹⁴N at N#1", "wavenumber_cm⁻¹": 1557, "shift_cm⁻¹": -20.2}, {"change": "¹⁵N in place of ¹⁴N at N#2", "wavenumber_cm⁻¹": 1563, "shift_cm⁻¹": -14.5}], "by_method_cm⁻¹": {"r²SCAN": 1578, "HSE06": 1633, "PBEsol": 1565, "RPBE": 1552}, "methods'_range_as_%_of_their_mean": 5.1}], "light_atoms_in_r²SCAN": [{"atom": "N#1", "neighbours_Å": {"N#2": 1.236, "N#3": 1.398, "N#4": 1.403}, "principal_axes": [{"axis": "-0.14 -0.99 0.00", "force_constant_eV/Å²": 77.1, "own_wavenumber_cm⁻¹": 1223, "quartiles_cm⁻¹": [560, 1360, 1580]}, {"axis": "-0.99 0.14 0.00", "force_constant_eV/Å²": 45.4, "own_wavenumber_cm⁻¹": 939, "quartiles_cm⁻¹": [660, 960, 1050]}, {"axis": "0.00 0.00 1.00", "force_constant_eV/Å²": 19.5, "own_wavenumber_cm⁻¹": 615, "quartiles_cm⁻¹": [610, 690, 700]}]}], "bonds_by_method_Å": {"N#1–N#2": {"r²SCAN": 1.236, "HSE06": 1.229, "PBEsol": 1.242, "RPBE": 1.246}}, "host_crystal": {"primitive_cell_Å": ["2.5040 0.0000 0.0000", "-1.2520 2.1685 0.0000", "0.0000 0.0000 6.6610"], "supercell_matrices": {"96 sites": [[3, 0, 1], [-3, 0, 1], [-2, -4, -1]]}}, "run_times": ["r²SCAN relaxation, force constants and local modes, in VASP, in the small cell (95 atoms): 1,480 s on 16 vCPUs (Intel Xeon).", "HSE06 relaxation and displacements, in VASP, in the small cell (95 atoms): 1,504 s on 32 vCPUs (Intel Xeon).", "PBEsol relaxation and displacements, in VASP, in the small cell (95 atoms): 581 s on 16 vCPUs (Intel Xeon).", "RPBE relaxation and displacements, in VASP, in the small cell (95 atoms): 734 s on 16 vCPUs (Intel Xeon).", "r²SCAN single point at another spin, in VASP, in the small cell (95 atoms): 73 s on 16 vCPUs (AMD EPYC)."]}